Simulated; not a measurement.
{"formula": "Tb2Fe17N3", "space_group": "R-3m", "property": "electric field gradients and quadrupole couplings", "method": {"name": "r²SCAN", "program": "our DFT code", "known_error": "In our tests on 74 crystals, none a known magnet or with a U, 83 quadrupole couplings lay typically 10% from the measured ones, but small ones can be far off, and in four salts with nearly degenerate d orbitals Fe's Mössbauer splittings were mostly 1.6 to 3 times too large."}, "notes": ["The gradients are for atoms at rest. Vzz is the tensor's principal value of largest size. A coupling is the size of eQVzz/h, for the isotope's tabulated quadrupole moment Q (Stone, IAEA, INDC(NDS)-0833, 2021). A site's number counts its element's sites in the structure's order.", "The gradients are those of the magnetic state, whose order, uneven filling of the orbitals or slight distortion can give a site a gradient or an asymmetry that the structure's symmetry forbids. Where it makes a site's atoms differ, the largest is given. An NQR line leaves out the hyperfine field of that order, which would split it.", "In our tests on five metals of lanthanides with 4f in the core, each relaxed in both codes, our DFT code's and VASP's gradients at atoms other than the lanthanide and Pt differed by up to a quarter, and small ones and their asymmetries by more.", "Any hyperfine field from the 4f moments of Tb is left out.", "The remaining notes are on the crystal's structure and ground state.", "Tb is calculated as trivalent, with its 4f electrons held in the core, so their moment and levels are left out. Its PAW file is pslibrary's, regenerated with an added f projector that was set by agreement with VASP.", "r²SCAN can give a metal moments that are too large, or that the real one lacks, and can choose the wrong order.", "r²SCAN puts the magnetic metals Cr, Fe and Co too low in energy beside many of their compounds, so this crystal's energy above the hull may be too high."], "caution": "Some of these results are doubtful; see the notes after them.", "values": {"sites": {"Tb": {"Vzz_1e21_V_per_m2": null}, "Fe1": {"Vzz_1e21_V_per_m2": 1.13, "asymmetry": 0.0}, "Fe2": {"Vzz_1e21_V_per_m2": 5.49, "asymmetry": 0.16}, "Fe3": {"Vzz_1e21_V_per_m2": -1.68, "asymmetry": 0.58}, "Fe4": {"Vzz_1e21_V_per_m2": 5.25, "asymmetry": 0.55}, "N": {"Vzz_1e21_V_per_m2": -1.84, "asymmetry": 0.07, "Vzz_axis": "at right angles to c", "isotope": "14N", "quadrupole_coupling_size_MHz": 0.911, "highest_NQR_line_MHz": 0.699}}}, "structure": {"cell": {"a": 8.689, "c": 12.59}, "sites": [["Tb", "6c", 0, 0, 0.3409], ["Fe", "6c", 0, 0, 0.0959], ["Fe", "9d", 0.5, 0, 0.5], ["Fe", "18f", 0.2828, 0, 0], ["Fe", "18h", 0.1626, 0.8374, 0.18], ["N", "9e", 0.5, 0, 0]], "relaxed_in": "r²SCAN", "starting_structure": "a calculated one from the Materials Project"}, "ground_state": {"method": "r²SCAN", "program": "our DFT code", "energy_above_hull_meV_per_atom": 111, "magnetic_order_without_4f_moments": "ferromagnetic"}, "notes_on_the_results": {"notes": ["In 10²¹ V/m², Vzz comes out as +11.9 (asymmetry 0.00) at Tb. That isn't given as a value, since the 4f electrons are frozen as a round shell, which leaves out their own gradient.", "Among the atoms of N, Vzz lies along 3 different directions.", "By Löwdin's projections, N's p orbital along the axis of Vzz holds 1.50 electrons, and the two across it 1.42 each on average. These counts move charge from anions to cations, so they compare only between sites with like neighbours, and to about 0.03 electron. In our tests an imbalance of under 0.2 electron followed the gradient poorly.", "At Fe1, Fe2, Fe3 and Fe4, a coarser mesh of k-points may change the gradient by up to a quarter, or by 0.04 × 10²¹ V/m² where it is small."]}, "run_times": {"this_property": ["Our DFT code, r²SCAN single point with electric field gradients, 2 runs (22 atoms, spin-polarised): 63 s (400 k-points) and 2.1 min (864 k-points) on 16 vCPUs (AMD EPYC).", "Our DFT code, r²SCAN single point (22 atoms, 400 k-points, spin-polarised): 73 s on 16 vCPUs (AMD EPYC).", "Together these used 69 vCPU-minutes."]}}